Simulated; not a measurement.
{"title": "Infrared bands before and after a step. First ligand exchange, on amorphous SiO₂ with 4.1 OH per nm²: Si(nPr)(OMe)₃ binds at O–H and loses OMe as MeOH", "sort": "first ligand exchange", "process": "Steps of this sort occur in an inhibitor's adsorption for area-selective deposition. These molecules and this surface are one of many combinations that were calculated for comparison, and need not be a working process.", "equation": "O–H* + Si(nPr)(OMe)₃ → O–Si(nPr)(OMe)₂* + MeOH", "notation": "A star marks what is bound to the surface. nPr is propyl and OMe is methoxo.", "surface": "amorphous SiO₂ with 4.1 OH per nm²", "molecules": ["Si(nPr)(OMe)₃, trimethoxy(propyl)silane", "MeOH, methanol"], "series": [{"series": "on several surfaces: Si(nPr)(OMe)₃ binds at X–H and loses OMe as MeOH", "what_changes": "the surface", "here": "amorphous SiO₂ with 4.1 OH per nm²"}, {"series": "on amorphous SiO₂ with 4.1 OH per nm²: Si(nPr)L₃ binds at O–H and loses L as HL", "what_changes": "the ligand L", "here": "OMe"}, {"series": "on amorphous SiO₂ with 4.1 OH per nm²: a precursor of Si binds at O–H and loses OMe as MeOH", "what_changes": "the rest of the precursor", "here": "Si(nPr)(OMe)₃"}, {"series": "on amorphous SiO₂ with 4.1 OH per nm²: Si(nPr)(OMe)₃ binds at O–H and loses L as HL", "what_changes": "which ligand L reacts", "here": "OMe"}, {"series": "on amorphous SiO₂ with 4.1 OH per nm²: Si(nPr)(OMe)₃ loses one OMe after another, the first as it arrives from the gas", "what_changes": "the number of ligands already lost", "here": 0}], "method": {"structures": "The slab was cut from a glass that the learned potential PET-MAD-S 1.6 quenched from the melt, and that r²SCAN+rVV10 relaxed to zero stress. Its lower part is held, and the cut bonds there are capped with H or OH. That potential chose which silanols to condense, and annealed the top, and r²SCAN+rVV10 then chose among several forms. This is one patch of 1.5 nm² of one glass, whose sites differ from each other and from other patches'. It has strained small rings, and hollows about 5 Å deep. A learned potential (or in a few steps a rule) proposed the step's product, and r²SCAN+rVV10 in our DFT code relaxed it and the surface before the step. Lower forms may exist. The periodic cell is 12.05 by 12.04 Å at 91°, with about 10 Å of vacuum along z. For this record each method relaxed all but the 34 held atoms again, in that same cell, by our quasi-Newton optimiser on VASP's forces, to 0.015 eV/Å unless a doubt says otherwise.", "dft": "Plane-wave PAW DFT in VASP 6.6.1, with a cutoff of 520 eV, the Γ point alone, Gaussian smearing of 0.01 eV, a dipole correction, and no spin unless a note says so. A value is r²SCAN+rVV10's unless it names another method.", "vibrations": "Each method's force constants are from central differences of its forces, at ±0.03 Å, or ±0.015 Å for an H on C, N, O, F or another H. Only the atoms whose positions are listed move: the added and the reacting groups, some other groups whose bond to H the step stretches, shortens or turns, and some of the atoms that hold them. The others are held in place, and atoms that a translation of the slab relates share their constants.", "bands": "A band gathers nearby modes with one assignment, and gives their summed intensity and their mean wavenumber, weighted by the intensities of r²SCAN+rVV10's modes. Another method's modes, and those with every moving H replaced by D, are matched by overlap, and left out where that is poor. Modes under 300 cm⁻¹ aren't given, nor the slab's own, nor most that are dark because like groups move out of phase. A band's coupling is the kinetic energy that the held neighbours would have as free masses, as a share of its own. It's stated from 4%, where the band is less sure, and the band is left out from 8%, or from 30% for a ligand's own motion. Some that are given still lie among the slab's own phonons, and would mix with them.", "assignments": "Our code makes the assignments, by each bond's share of the potential energy and the bends' kinetic energies. Shares are rough for bends, and for bonds in a ring or a bridge, so a name with a share under half is unsure too. “On” lists a group's bonded neighbours, and a dash says nothing of a bond's order. Symmetric and antisymmetric compare a bridge's bonds to like atoms, and otherwise the like bonds of the atom that is named first. A skeletal bend changes the directions of the named atom's bonds to heavy atoms. Its share is scaled down above 1100 cm⁻¹, where such motion is mostly recoil. A group is called hydrogen-bonded if its H points towards a C, N, O or F within 2.2 Å, and weakly so within 2.6 Å. Those limits are 2.3 and 2.9 Å for a heavier chalcogen or halogen, and 1.8 and 2.05 Å for a hydride. A force constant is the Cartesian one between the bond's two atoms, along the bond, and not a valence one.", "intensities": "An intensity is the usual double-harmonic one, per mole of cells, for only the named directions of the field. The normal one is from the slope of the whole cell's dipole, so it includes the slab's screening, and is that for a field in the vacuum. That slope is found from the forces in fields of ±0.1 V/Å in PBEsol, and otherwise from the displacements. The in-plane one sums both directions, from PBEsol's Born charges by perturbation theory, with no dipole correction. These are rough on so few k-points, and what their sum misses zero by is taken off the slab's own heavy atoms. ", "anharmonicity": "“With anharmonicity” is an estimate for stretches of H, which takes each bond as a Morse oscillator whose exponent is from DFT's forces at ±0.06 Å, with one exponent for all of a carbon's H. It's rough for hydrogen-bonded groups."}, "known_errors": ["Against 27 measured bands of groups on oxides and nitrides, mostly as powders or films, r²SCAN+rVV10's wavenumbers (with anharmonicity for stretches of H, and otherwise harmonic) are a median 1.5% off, or 27 cm⁻¹, with 11 too high. 25 are within 6%, and the worst is 9% off. Of 24 differences of 20 cm⁻¹ or more between like bands, 19 have the right sign, and their median error is 60%. 2 more measured bands couldn't be matched with a calculated one. 1 hadn't finished, and couldn't turn the verdict. That missed our marks, which were a median of 2.5%, nine in ten within 6%, four signs in five, and differences to 50%.", "Intensities weren't checked on surfaces. In 21 measured bands of 8 small gases, r²SCAN+rVV10's are a median 18% off, and lie between 0.7 and 1.6 times the measured ones, which are themselves unsure by 10 to 20%.", "The former's intensities of over 10 km/mol changed by a median of under 1% (at most 87%).", "The former's intensities of over 10 km/mol changed by a median 3% (at most 25%).", "Wavenumbers are unscaled, and are for this one structure at rest, with its periodic images moving in phase. Overtones, Fermi resonances, line widths, temperature, other conformers and sites, and coupling to groups that are held are all left out."], "before_the_step": {"moving_atoms": "Si₃H₃O₃", "modes_given": "9 of 27", "bands": [{"assignment": "O–H stretch of OH on Si", "at": "O92 O100", "modes": 2, "harmonic_per_cm": {"r²SCAN+rVV10": 3843, "rev-vdW-DF2": 3717, "PBEsol": 3743}, "range_per_cm": [3831, 3861], "by_field_per_cm": {"normal": 3859, "in_plane": 3835}, "with_anharmonicity_per_cm": 3657, "harmonic_with_D_per_cm": 2799, "bond_Å": {"r²SCAN+rVV10": 0.959, "rev-vdW-DF2": 0.97, "PBEsol": 0.97}, "force_constant_eV_per_Å2": 50.8}, {"assignment": "O–H stretch of hydrogen-bonded OH on Si", "at": "O96", "modes": 1, "harmonic_per_cm": {"r²SCAN+rVV10": 3600, "rev-vdW-DF2": 3441, "PBEsol": 3359}, "with_anharmonicity_per_cm": 3386, "harmonic_with_D_per_cm": 2622, "bond_Å": {"r²SCAN+rVV10": 0.972, "rev-vdW-DF2": 0.985, "PBEsol": 0.991}, "force_constant_eV_per_Å2": 44.5, "hydrogen_bond": "1.90 Å from H to O"}, {"assignment": "bend of OH on Si", "at": "O96", "modes": 1, "harmonic_per_cm": {"r²SCAN+rVV10": 1119, "rev-vdW-DF2": 1121, "PBEsol": 1151}, "harmonic_with_D_per_cm": 851}, {"assignment": "Si–O stretch of OH on Si", "at": "O92 O96 O100", "coupling_percent": 6, "modes": 3, "harmonic_per_cm": {"r²SCAN+rVV10": 953, "rev-vdW-DF2": 922, "PBEsol": 928}, "range_per_cm": [917, 965], "by_field_per_cm": {"normal": 959, "in_plane": 952}, "harmonic_with_D_per_cm": 945, "bond_Å": {"r²SCAN+rVV10": 1.627, "rev-vdW-DF2": 1.641, "PBEsol": 1.638}, "force_constant_eV_per_Å2": 26.8}, {"assignment": "bend of OH on Si", "at": "O100", "share_percent": 60, "mixed_with": "motion of the slab's own bonds (23%); Si–O stretch of OH on Si (16%)", "coupling_percent": 5, "modes": 1, "harmonic_per_cm": {"r²SCAN+rVV10": 869, "rev-vdW-DF2": 851, "PBEsol": 853}}, {"assignment": "bend of OH on Si", "at": "O92", "share_percent": 70, "mixed_with": "motion of the slab's own bonds (18%)", "coupling_percent": 5, "modes": 1, "harmonic_per_cm": {"r²SCAN+rVV10": 830, "rev-vdW-DF2": 817, "PBEsol": 812}}], "strongest_left_out_for_their_coupling": ["torsion of OH on Si", "skeletal bend at Si on four O"], "positions_Å": "Si71 10.31 0.70 13.22; Si72 8.24 6.46 13.48; Si79 11.20 6.60 13.58; O92 11.28 0.95 14.50; H93 11.18 0.40 15.27; O96 8.34 5.11 14.38; H97 9.25 4.93 14.68; O100 11.11 5.31 14.58; H101 11.84 4.69 14.65"}, "after_the_step": {"moving_atoms": "Si₄C₅H₁₅O₅", "modes_given": "50 of 87", "bands": [{"assignment": "O–H stretch of hydrogen-bonded OH on Si", "at": "O92 O96", "modes": 2, "harmonic_per_cm": {"r²SCAN+rVV10": 3424, "rev-vdW-DF2": 3299, "PBEsol": 3204}, "range_per_cm": [3410, 3441], "by_field_per_cm": {"normal": 3435, "in_plane": 3422}, "with_anharmonicity_per_cm": 3172, "harmonic_with_D_per_cm": 2498, "bond_Å": {"r²SCAN+rVV10": 0.979, "rev-vdW-DF2": 0.991, "PBEsol": 0.998}, "force_constant_eV_per_Å2": 40.8, "hydrogen_bond": "1.74 Å from H to O"}, {"assignment": "antisymmetric C–H stretch of CH₃ on O", "at": "C113 C123", "modes": 4, "harmonic_per_cm": {"r²SCAN+rVV10": 3095, "rev-vdW-DF2": 3008, "PBEsol": 3023}, "range_per_cm": [3085, 3143], "with_anharmonicity_per_cm": 2966, "harmonic_with_D_per_cm": 2297, "normal_intensity_km_per_mol": {"r²SCAN+rVV10": 14, "rev-vdW-DF2": 11, "PBEsol": 12}, "in_plane_intensity_km_per_mol": {"PBEsol": 21}, "bond_Å": {"r²SCAN+rVV10": 1.092, "rev-vdW-DF2": 1.101, "PBEsol": 1.103}, "force_constant_eV_per_Å2": 30.4}, {"assignment": "antisymmetric C–H stretch of CH₃ on C", "at": "C103", "modes": 2, "harmonic_per_cm": {"r²SCAN+rVV10": 3092, "rev-vdW-DF2": 3006, "PBEsol": 3024}, "range_per_cm": [3090, 3095], "with_anharmonicity_per_cm": 2964, "harmonic_with_D_per_cm": 2291, "normal_intensity_km_per_mol": {"r²SCAN+rVV10": 16, "rev-vdW-DF2": 15, "PBEsol": 6.3}, "in_plane_intensity_km_per_mol": {"PBEsol": 44}, "bond_Å": {"r²SCAN+rVV10": 1.093, "rev-vdW-DF2": 1.102, "PBEsol": 1.104}, "force_constant_eV_per_Å2": 29.7}, {"assignment": "antisymmetric C–H stretch of CH₂ on two C", "at": "C104", "share_percent": 63, "mixed_with": "antisymmetric C–H stretch of CH₂ on C and Si (28%)", "modes": 1, "harmonic_per_cm": {"r²SCAN+rVV10": 3052, "rev-vdW-DF2": 2969, "PBEsol": 2988}, "with_anharmonicity_per_cm": 2921, "harmonic_with_D_per_cm": 2261, "normal_intensity_km_per_mol": {"r²SCAN+rVV10": 5.0, "rev-vdW-DF2": 3.5, "PBEsol": 0.6}, "in_plane_intensity_km_per_mol": {"PBEsol": 3.4}, "bond_Å": {"r²SCAN+rVV10": 1.096, "rev-vdW-DF2": 1.105, "PBEsol": 1.106}, "force_constant_eV_per_Å2": 28.9}, {"assignment": "antisymmetric C–H stretch of CH₂ on C and Si", "at": "C105", "share_percent": 71, "mixed_with": "antisymmetric C–H stretch of CH₂ on two C (27%)", "modes": 1, "harmonic_per_cm": {"r²SCAN+rVV10": 3028, "rev-vdW-DF2": 2947, "PBEsol": 2968}, "with_anharmonicity_per_cm": 2898, "harmonic_with_D_per_cm": 2241, "normal_intensity_km_per_mol": {"r²SCAN+rVV10": 0.6, "rev-vdW-DF2": 0.2, "PBEsol": 0.5}, "in_plane_intensity_km_per_mol": {"PBEsol": 4.1}, "bond_Å": {"r²SCAN+rVV10": 1.099, "rev-vdW-DF2": 1.107, "PBEsol": 1.109}, "force_constant_eV_per_Å2": 28.7}, {"assignment": "symmetric C–H stretch of CH₃ on C", "at": "C103", "modes": 1, "harmonic_per_cm": {"r²SCAN+rVV10": 3017, "rev-vdW-DF2": 2936, "PBEsol": 2947}, "with_anharmonicity_per_cm": 2888, "harmonic_with_D_per_cm": 2167, "normal_intensity_km_per_mol": {"r²SCAN+rVV10": 20, "rev-vdW-DF2": 19, "PBEsol": 12}, "in_plane_intensity_km_per_mol": {"PBEsol": 21}, "bond_Å": {"r²SCAN+rVV10": 1.093, "rev-vdW-DF2": 1.102, "PBEsol": 1.104}, "force_constant_eV_per_Å2": 29.7}, {"assignment": "symmetric C–H stretch of CH₃ on O", "at": "C113 C123", "modes": 2, "harmonic_per_cm": {"r²SCAN+rVV10": 3010, "rev-vdW-DF2": 2931, "PBEsol": 2939}, "with_anharmonicity_per_cm": 2880, "harmonic_with_D_per_cm": 2156, "normal_intensity_km_per_mol": {"r²SCAN+rVV10": 24, "rev-vdW-DF2": 23, "PBEsol": 42}, "in_plane_intensity_km_per_mol": {"PBEsol": 52}, "bond_Å": {"r²SCAN+rVV10": 1.093, "rev-vdW-DF2": 1.102, "PBEsol": 1.103}, "force_constant_eV_per_Å2": 30.0}, {"assignment": "symmetric C–H stretch of CH₂ on two C", "at": "C104", "share_percent": 63, "mixed_with": "symmetric C–H stretch of CH₃ on O (20%)", "modes": 1, "harmonic_per_cm": {"r²SCAN+rVV10": 3010, "rev-vdW-DF2": 2929, "PBEsol": 2942}, "with_anharmonicity_per_cm": 2880, "harmonic_with_D_per_cm": 2190, "normal_intensity_km_per_mol": {"r²SCAN+rVV10": 5.9, "rev-vdW-DF2": 7.0, "PBEsol": 6.7}, "in_plane_intensity_km_per_mol": {"PBEsol": 8.4}, "bond_Å": {"r²SCAN+rVV10": 1.096, "rev-vdW-DF2": 1.105, "PBEsol": 1.106}, "force_constant_eV_per_Å2": 28.8}, {"assignment": "symmetric C–H stretch of CH₂ on C and Si", "at": "C105", "modes": 1, "harmonic_per_cm": {"r²SCAN+rVV10": 2991, "rev-vdW-DF2": 2911, "PBEsol": 2925}, "with_anharmonicity_per_cm": 2861, "harmonic_with_D_per_cm": 2176, "normal_intensity_km_per_mol": {"r²SCAN+rVV10": 0.1, "rev-vdW-DF2": 0.0, "PBEsol": 0.2}, "in_plane_intensity_km_per_mol": {"PBEsol": 7.5}, "bond_Å": {"r²SCAN+rVV10": 1.099, "rev-vdW-DF2": 1.107, "PBEsol": 1.109}, "force_constant_eV_per_Å2": 28.7}, {"assignment": "antisymmetric deformation of CH₃ on O", "at": "C113 C123", "modes": 4, "harmonic_per_cm": {"r²SCAN+rVV10": 1493, "rev-vdW-DF2": 1448, "PBEsol": 1429}, "range_per_cm": [1484, 1500], "harmonic_with_D_per_cm": 1075, "normal_intensity_km_per_mol": {"r²SCAN+rVV10": 5.3, "rev-vdW-DF2": 4.5, "PBEsol": 4.3}, "in_plane_intensity_km_per_mol": {"PBEsol": 25}}, {"assignment": "antisymmetric deformation of CH₃ on C", "at": "C103", "share_percent": 79, "modes": 2, "harmonic_per_cm": {"r²SCAN+rVV10": 1491, "rev-vdW-DF2": 1446, "PBEsol": 1424}, "range_per_cm": [1489, 1493], "harmonic_with_D_per_cm": 1079, "normal_intensity_km_per_mol": {"r²SCAN+rVV10": 4.1, "rev-vdW-DF2": 3.4, "PBEsol": 4.1}, "in_plane_intensity_km_per_mol": {"PBEsol": 17}}, {"assignment": "umbrella of CH₃ on O", "at": "C113 C123", "share_percent": 60, "mixed_with": "scissor of CH₂ on two C (22%)", "modes": 3, "harmonic_per_cm": {"r²SCAN+rVV10": 1476, "rev-vdW-DF2": 1433, "PBEsol": 1411}, "range_per_cm": [1473, 1478], "harmonic_with_D_per_cm": 1100, "normal_intensity_km_per_mol": {"r²SCAN+rVV10": 4.4, "rev-vdW-DF2": 3.6, "PBEsol": 4.1}, "in_plane_intensity_km_per_mol": {"PBEsol": 6.2}}, {"assignment": "scissor of CH₂ on C and Si", "at": "C105", "modes": 1, "harmonic_per_cm": {"r²SCAN+rVV10": 1431, "rev-vdW-DF2": 1389, "PBEsol": 1366}, "harmonic_with_D_per_cm": 1055, "normal_intensity_km_per_mol": {"r²SCAN+rVV10": 2.5, "rev-vdW-DF2": 2.2, "PBEsol": 1.8}, "in_plane_intensity_km_per_mol": {"PBEsol": 6.7}}, {"assignment": "umbrella of CH₃ on C", "at": "C103", "modes": 1, "harmonic_per_cm": {"r²SCAN+rVV10": 1396, "rev-vdW-DF2": 1362, "PBEsol": 1338}, "normal_intensity_km_per_mol": {"r²SCAN+rVV10": 1.0, "rev-vdW-DF2": 0.8, "PBEsol": 2.3}, "in_plane_intensity_km_per_mol": {"PBEsol": 1.9}}, {"assignment": "wag of CH₂ on two C", "at": "C104", "share_percent": 66, "modes": 1, "harmonic_per_cm": {"r²SCAN+rVV10": 1364, "rev-vdW-DF2": 1326, "PBEsol": 1309}, "normal_intensity_km_per_mol": {"r²SCAN+rVV10": 3.2, "rev-vdW-DF2": 3.0, "PBEsol": 1.8}, "in_plane_intensity_km_per_mol": {"PBEsol": 11}}, {"assignment": "twist of CH₂ on two C", "at": "C104", "share_percent": 67, "modes": 1, "harmonic_per_cm": {"r²SCAN+rVV10": 1338, "rev-vdW-DF2": 1293, "PBEsol": 1279}, "harmonic_with_D_per_cm": 980, "normal_intensity_km_per_mol": {"r²SCAN+rVV10": 0.6, "rev-vdW-DF2": 0.6, "PBEsol": 1.1}, "in_plane_intensity_km_per_mol": {"PBEsol": 0.8}}, {"assignment": "twist of CH₂ on C and Si", "at": "C105", "share_percent": 32, "mixed_with": "rock of CH₃ on C (32%)", "modes": 1, "harmonic_per_cm": {"r²SCAN+rVV10": 1236, "rev-vdW-DF2": 1198, "PBEsol": 1183}, "harmonic_with_D_per_cm": 1005, "normal_intensity_km_per_mol": {"r²SCAN+rVV10": 0.9, "rev-vdW-DF2": 0.0, "PBEsol": 4.2}, "in_plane_intensity_km_per_mol": {"PBEsol": 58}}, {"assignment": "wag of CH₂ on C and Si", "at": "C105", "share_percent": 56, "mixed_with": "rock of CH₃ on C (16%)", "modes": 1, "harmonic_per_cm": {"r²SCAN+rVV10": 1231, "rev-vdW-DF2": 1197, "PBEsol": 1182}, "normal_intensity_km_per_mol": {"r²SCAN+rVV10": 27, "rev-vdW-DF2": 21, "PBEsol": 2.9}, "in_plane_intensity_km_per_mol": {"PBEsol": 26}}, {"assignment": "rock of CH₃ on O", "at": "C113 C123", "modes": 4, "harmonic_per_cm": {"r²SCAN+rVV10": 1199, "rev-vdW-DF2": 1160, "PBEsol": 1149}, "range_per_cm": [1175, 1212], "harmonic_with_D_per_cm": 925}, {"assignment": "antisymmetric Si–O stretch of O on two Si", "at": "O100", "modes": 1, "harmonic_per_cm": {"r²SCAN+rVV10": 1166, "rev-vdW-DF2": 1126, "PBEsol": 1118}, "harmonic_with_D_per_cm": 1173, "bond_Å": {"r²SCAN+rVV10": 1.612, "rev-vdW-DF2": 1.624, "PBEsol": 1.623}, "force_constant_eV_per_Å2": 26.8}, {"assignment": "O–C stretch of CH₃ on O", "at": "C113 C123", "share_percent": 34, "modes": 3, "harmonic_per_cm": {"r²SCAN+rVV10": 1092, "rev-vdW-DF2": 1062, "PBEsol": 1087}, "range_per_cm": [1079, 1105], "by_field_per_cm": {"normal": 1100, "in_plane": 1092}, "harmonic_with_D_per_cm": 1062, "bond_Å": {"r²SCAN+rVV10": 1.437, "rev-vdW-DF2": 1.444, "PBEsol": 1.435}, "force_constant_eV_per_Å2": 19.5}, {"assignment": "bend of OH on Si", "at": "O92 O96", "share_percent": 42, "mixed_with": "Si–O stretch of OH on Si (19%); O–C stretch of CH₃ on O (18%)", "modes": 2, "harmonic_per_cm": {"r²SCAN+rVV10": 1057, "rev-vdW-DF2": 1031, "PBEsol": 1059}, "range_per_cm": [1038, 1063], "by_field_per_cm": {"normal": 1062, "in_plane": 1051}}, {"assignment": "C–C stretch of CH₃ on C", "at": "C103", "share_percent": 66, "mixed_with": "C–C stretch of CH₂ on C and Si (17%)", "modes": 1, "harmonic_per_cm": {"r²SCAN+rVV10": 1047, "rev-vdW-DF2": 1023, "PBEsol": 1032}, "harmonic_with_D_per_cm": 866, "normal_intensity_km_per_mol": {"r²SCAN+rVV10": 0.3, "rev-vdW-DF2": 0.2, "PBEsol": 1.2}, "bond_Å": {"r²SCAN+rVV10": 1.523, "rev-vdW-DF2": 1.528, "PBEsol": 1.521}, "force_constant_eV_per_Å2": 18.5}, {"assignment": "twist of CH₂ on C and Si", "at": "C105", "share_percent": 46, "mixed_with": "rock of CH₃ on C (31%)", "modes": 1, "harmonic_per_cm": {"r²SCAN+rVV10": 1014, "rev-vdW-DF2": 985, "PBEsol": 973}, "normal_intensity_km_per_mol": {"r²SCAN+rVV10": 1.7, "rev-vdW-DF2": 1.3, "PBEsol": 1.9}}, {"assignment": "Si–O stretch of OH on Si", "at": "O92 O96", "share_percent": 73, "coupling_percent": 5, "modes": 2, "harmonic_per_cm": {"r²SCAN+rVV10": 963, "rev-vdW-DF2": 932, "PBEsol": 947}, "harmonic_with_D_per_cm": 968, "bond_Å": {"r²SCAN+rVV10": 1.613, "rev-vdW-DF2": 1.627, "PBEsol": 1.624}, "force_constant_eV_per_Å2": 28.1}, {"assignment": "C–C stretch of CH₂ on C and Si", "at": "C105", "share_percent": 35, "mixed_with": "C–C stretch of CH₃ on C (22%); rock of CH₃ on C (20%)", "modes": 1, "harmonic_per_cm": {"r²SCAN+rVV10": 911, "rev-vdW-DF2": 886, "PBEsol": 891}, "harmonic_with_D_per_cm": 721, "bond_Å": {"r²SCAN+rVV10": 1.536, "rev-vdW-DF2": 1.54, "PBEsol": 1.532}, "force_constant_eV_per_Å2": 16.5}, {"assignment": "antisymmetric Si–O stretch of O on C and Si", "at": "O114", "share_percent": 33, "mixed_with": "skeletal bend at Si on C and three O (24%); O–C stretch of CH₃ on O (15%)", "modes": 1, "harmonic_per_cm": {"r²SCAN+rVV10": 833, "rev-vdW-DF2": 806, "PBEsol": 804}, "normal_intensity_km_per_mol": {"r²SCAN+rVV10": 0.2, "rev-vdW-DF2": 0.0, "PBEsol": 1.5}, "bond_Å": {"r²SCAN+rVV10": 1.637, "rev-vdW-DF2": 1.651, "PBEsol": 1.652}, "force_constant_eV_per_Å2": 24.3}, {"assignment": "rock of CH₂ on C and Si", "at": "C105", "share_percent": 17, "modes": 1, "harmonic_per_cm": {"r²SCAN+rVV10": 824, "rev-vdW-DF2": 796, "PBEsol": 794}, "normal_intensity_km_per_mol": {"r²SCAN+rVV10": 0.1, "rev-vdW-DF2": 0.2, "PBEsol": 0.2}}, {"assignment": "symmetric Si–O stretch of O on C and Si", "at": "O124", "share_percent": 32, "mixed_with": "Si–C stretch of CH₂ on C and Si (26%)", "modes": 1, "harmonic_per_cm": {"r²SCAN+rVV10": 803, "rev-vdW-DF2": 779, "PBEsol": 778}, "harmonic_with_D_per_cm": 739, "bond_Å": {"r²SCAN+rVV10": 1.639, "rev-vdW-DF2": 1.655, "PBEsol": 1.655}, "force_constant_eV_per_Å2": 23.7}, {"assignment": "torsion of OH on Si", "at": "O92", "share_percent": 52, "coupling_percent": 5, "modes": 1, "harmonic_per_cm": {"r²SCAN+rVV10": 759, "rev-vdW-DF2": 738, "PBEsol": 723}, "harmonic_with_D_per_cm": 548, "normal_intensity_km_per_mol": {"r²SCAN+rVV10": 0.0, "rev-vdW-DF2": 0.7, "PBEsol": 0.4}}, {"assignment": "rock of CH₂ on C and Si", "at": "C105", "share_percent": 49, "mixed_with": "rock of CH₂ on two C (16%)", "coupling_percent": 5, "modes": 1, "harmonic_per_cm": {"r²SCAN+rVV10": 678, "rev-vdW-DF2": 662, "PBEsol": 655}, "harmonic_with_D_per_cm": 524}], "strongest_left_out_for_their_coupling": ["skeletal bend at Si on C and three O", "symmetric Si–O stretch of O on two Si", "torsion of OH on Si", "skeletal bend at Si on four O"]}, "difference_spectrum": {"about": "r²SCAN+rVV10's harmonic spectrum of the moving groups alone, after the step less before, for a field along the normal, with Gaussian lines 20 cm⁻¹ wide at half height. These are its largest peaks above 990 cm⁻¹ that come from the bands given, each as the km/mol of one line of the same height. A band that only shifts makes a loss beside a gain, though one of the two can be too low or too weak to be listed. Gases aren't included. Nor are any groups that were held, whose intensities can change by as much or more, as an adsorbate screens or turns them.", "peaks": [{"per_cm": 3861, "mostly": "O–H stretch of OH on Si"}, {"per_cm": 3600, "mostly": "O–H stretch of hydrogen-bonded OH on Si"}, {"per_cm": 3441, "mostly": "O–H stretch of hydrogen-bonded OH on Si"}, {"per_cm": 3410, "mostly": "O–H stretch of hydrogen-bonded OH on Si"}, {"per_cm": 3091, "gain": 27, "mostly": "antisymmetric C–H stretch of CH₃ on C"}, {"per_cm": 3012, "gain": 45, "mostly": "symmetric C–H stretch of CH₃ on O"}, {"per_cm": 1489, "gain": 9.6, "mostly": "antisymmetric deformation of CH₃ on C"}, {"per_cm": 1231, "gain": 28, "mostly": "wag of CH₂ on C and Si"}, {"per_cm": 1167, "mostly": "antisymmetric Si–O stretch of O on two Si"}, {"per_cm": 1126, "mostly": "bend of OH on Si"}, {"per_cm": 1104, "mostly": "O–C stretch of CH₃ on O"}, {"per_cm": 1064, "mostly": "bend of OH on Si"}], "held_groups": "By PBEsol's forces in fields of ±0.1 V/Å, and with each bond as a local mode, the held bonds' stretches' summed normal intensity goes from 24 to 24 km/mol for 3 O–H."}, "notes": ["In PBEsol's structure after the step, bonds point up to 29° away from their directions in r²SCAN+rVV10's (most of all C113–H116), so the two methods' values are for different conformers."], "run_times": ["r²SCAN+rVV10 relaxation in VASP, after a rough warm-up in PBEsol, 2 runs (101 to 121 atoms): 1,112 to 1,930 s each on 32 vCPUs (AMD EPYC).", "r²SCAN+rVV10 force constants and dipole derivatives by finite differences in VASP, after a rough warm-up in PBEsol, 14 runs (101 to 121 atoms): 961 to 8,453 s each on 32 vCPUs (AMD EPYC, Intel Xeon).", "rev-vdW-DF2 relaxation in VASP, after a rough warm-up in PBEsol, 2 runs (101 to 121 atoms): 1,492 to 1,918 s each on 16 vCPUs (AMD EPYC, Intel Xeon).", "rev-vdW-DF2 force constants and dipole derivatives by finite differences in VASP, after a rough warm-up in PBEsol, 10 runs (101 to 121 atoms): 645 to 13,044 s each on 16 vCPUs (AMD EPYC, Intel Xeon).", "PBEsol relaxation in VASP, after a rough warm-up in PBEsol, 2 runs (101 to 121 atoms): 990 to 1,713 s each on 16 vCPUs (AMD EPYC).", "PBEsol force constants and dipole derivatives by finite differences in VASP, after a rough warm-up in PBEsol, 10 runs (101 to 121 atoms): 440 to 3,692 s each on 16 vCPUs (AMD EPYC, Intel Xeon).", "PBEsol Born charges by perturbation theory in VASP, after a rough warm-up in PBEsol, 2 runs (101 to 121 atoms): 2,007 to 3,914 s each on 16 vCPUs (AMD EPYC).", "PBEsol forces in two fields along the normal in VASP, after a rough warm-up in PBEsol, 2 runs (101 to 121 atoms): 307 to 351 s each on 16 vCPUs (AMD EPYC, Intel Xeon)."]}